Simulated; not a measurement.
{"formula": "Hf2ZrNiPd3As4", "space_group": "Pm", "property": "band gap", "method": {"name": "HSE06, without phonons or spin–orbit coupling, but for the values that name the coupling", "program": "dft", "known_error": "In our tests HSE06 closed several narrow gaps, of up to 0.3 eV, and an optical one of 0.75 eV. A zero can also be false where the real crystal has a lower symmetry."}, "values": {"band_gap_eV": 0.0, "band_gap_with_spin_orbit_eV": 0.0}, "structure": {"cell": {"a": 6.553, "b": 3.885, "c": 7.553, "beta": 90.31}, "sites": [["Hf", "1a", 0, 0, 0], ["Hf", "1b", 0.071, 0.5, 0.3709], ["Zr", "1a", 0.5022, 0, 0.8554], ["Ni", "1a", 0.3832, 0, 0.2298], ["Pd", "1a", 0.9145, 0, 0.6199], ["Pd", "1b", 0.1855, 0.5, 0.7433], ["Pd", "1b", 0.679, 0.5, 0.1261], ["As", "1a", 0.3214, 0, 0.5364], ["As", "1a", 0.7775, 0, 0.3117], ["As", "1b", 0.2901, 0.5, 0.0674], ["As", "1b", 0.7803, 0.5, 0.8016]], "relaxed_in": "r²SCAN", "starting_structure": "a calculated one from the Open Quantum Materials Database"}, "ground_state": {"method": "r²SCAN", "program": "dft", "energy_above_hull_meV_per_atom": 21, "band_gap_eV": 0.0, "band_gap_with_spin_orbit_eV": 0.0, "magnetic_order": "none"}, "notes_on_the_results": {"notes": ["The valence and conduction bands overlap, by at least 0.43 eV.", "When HSE06 is made self-consistent with spin–orbit coupling, any gap is still under 0.05 eV."]}, "run_times": {"this_property": ["HSE06 single point with band energies (11 atoms, 72 k-points, bands at 13 k-points): 75 s on 16 vCPUs (Intel Xeon).", "HSE06+SOC single point with band energies (11 atoms, 72 k-points, bands at 4 k-points): 9.4 min on 32 vCPUs (Intel Xeon).", "Together these used 5.3 vCPU-hours."]}}